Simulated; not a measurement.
{"formula": "Ca2Sc2Sn2O", "space_group": "I4/mmm", "property": "Bader charges", "method": {"name": "r²SCAN, with Bader's analysis of the density", "program": "our DFT code", "known_error": "In our tests on over 100 crystals, our DFT code's and VASP's mean charges of an element differed by 0.01 e in the median, and by about 0.3 e at most, in perchlorates, where our DFT code's match a calculation with all the electrons."}, "notes": ["A Bader charge is not an oxidation state: in a salt it's usually smaller, and in an alloy it also counts how the atoms share the space.", "Our own script averages the atoms' charges, and gives any maximum of the density on a bond between two like atoms of a non-metal or metalloid to those atoms.", "Electrons between the atoms, as in an electride, count as an atom's unless the density has a maximum there.", "The values leave out spin–orbit coupling."], "caution": "The crystal's structure or ground state is in some doubt; see the notes after the results.", "structure": {"cell": {"a": 4.455, "c": 16.284}, "sites": [["Ca", "4e", 0, 0, 0.1678], ["Sc", "4c", 0, 0.5, 0], ["Sn", "4e", 0, 0, 0.3717], ["O", "2a", 0, 0, 0]], "relaxed_in": "r²SCAN", "starting_structure": "a calculated one from the Alexandria database"}, "values": {"mean_charges_e": {"Ca": 1.39, "Sc": 1.56, "Sn": -2.18, "O": -1.52}, "mean_basin_volumes_Å3": {"Ca": 15.2, "Sc": 11.7, "Sn": 46.7, "O": 14.2}}, "ground_state": {"method": "r²SCAN", "program": "our DFT code", "energy_above_hull_meV_per_atom": 0, "magnetic_order": "none"}, "notes_on_the_results": {"notes": ["The remaining notes are on the crystal's structure and ground state.", "The ground state's bands, in r²SCAN, touch or overlap only slightly, and that functional can close a real gap."]}, "run_times": {"this_property": ["Our DFT code, r²SCAN single point with Bader charges (7 atoms, 512 k-points): 17 s on 4 vCPUs (AMD EPYC)."]}}